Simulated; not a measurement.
{"formula": "CsTmS2", "space_group": "P6_3/mmc", "property": "dielectric response", "method": {"name": "r²SCAN perturbation theory for the field, and r²SCAN+rVV10 finite displacements for the vibrations, at 0 K", "program": "our DFT code", "known_error": "In our tests against measurements, in r²SCAN, electronic permittivities of main-group and closed-shell compounds were typically 4% too high (65 crystals), and static ones under 20 were 4% off (85, mostly measured at room temperature), but no tested crystal had 4f in the core without being an oxide."}, "notes": ["The indices and the reflectance, at normal incidence, hold well below the gap and above the vibrations, and the polarisability is by Clausius and Mossotti's relation. A single permittivity is a mean over directions, and the single index and the reflectance follow from the mean electronic permittivity. The principal indices are listed lowest first, and the birefringence is their spread.", "Tensors have x along a and y in the plane of a and b, and a Born tensor is that of the atom at its site's listed position, with a row for each direction of the field.", "The listed frequencies are harmonic, at Γ and transverse, with each degenerate set given once. Stability away from Γ wasn't calculated.", "The remaining notes are on the crystal's structure and ground state.", "Tm is calculated as trivalent, with its 4f electrons held in the core, so their moment and levels are left out. Its PAW file is pslibrary's, regenerated with an added f projector that was set by agreement with VASP.", "Tm's empty 4f level may really lie below the conduction band, and narrow the gap.", "The gap in r²SCAN+rVV10 is usually too narrow, unless a real 4f level lies inside it."], "structure": {"cell": {"a": 3.995, "c": 15.97}, "sites": [["Cs", "2c", "1/3", "2/3", 0.25], ["Tm", "2a", 0, 0, 0], ["S", "4f", "1/3", "2/3", 0.5905]], "relaxed_in": "r²SCAN+rVV10", "starting_structure": "a calculated one from the Materials Project"}, "values": {"static_permittivity": 11.1, "electronic_permittivity": 4.68, "ionic_permittivity": 6.41, "refractive_index": 2.16, "principal_refractive_indices": [2.091, 2.197, 2.197], "birefringence": 0.106, "reflectance_below_the_gap": 0.135, "electronic_polarisability_Å3_per_formula_unit": 14.5, "static_permittivity_tensor": [[12.3, 0, 0], [0, 12.3, 0], [0, 0, 8.66]], "electronic_permittivity_tensor": [[4.83, 0, 0], [0, 4.83, 0], [0, 0, 4.37]], "born_charges_e": [{"site": "Cs", "mean": 1.41, "tensor": [[1.05, 0, 0], [0, 1.05, 0], [0, 0, 2.15]]}, {"site": "Tm", "mean": 3.48, "tensor": [[4.18, 0, 0], [0, 4.18, 0], [0, 0, 2.07]]}, {"site": "S", "mean": -2.45, "tensor": [[-2.61, 0, 0], [0, -2.61, 0], [0, 0, -2.11]]}], "infrared_active_frequencies_cm-1": [63, 110, 179, 241], "permittivity_that_each_adds": [0.01, 0.71, 4.98, 0.72], "other_optical_frequencies_cm-1": [37, 51, 75, 94, 178, 218, 219, 286, 291, 295], "highest_polar_longitudinal_frequency_cm-1": 298}, "ground_state": {"method": "r²SCAN+rVV10", "program": "our DFT code", "energy_above_hull_meV_per_atom": 0, "magnetic_order_without_4f_moments": "none"}, "notes_on_the_results": {"notes": ["Of the 6.41 that the ions add to the mean permittivity, 4.98 comes from the vibration at 179 cm⁻¹ (kinetic energy 79% S and 20% Tm), 0.72 from that at 241 cm⁻¹ (72% S and 28% Tm) and 0.71 from that at 110 cm⁻¹ (64% Cs, 26% Tm and 11% S). The polar vibrations' mean frequency, weighted by what each adds and taken over inverse squares, is 168 cm⁻¹.", "The lowest optical vibration's kinetic energy is 79% Tm and 21% S, and the highest one's 80% S and 20% Tm.", "The structure's symmetry forbids piezoelectricity."]}, "run_times": {"this_property": ["Our DFT code, r²SCAN+rVV10 finite-difference Γ-point phonons with their ground state (8 atoms, 72 k-points): 2.5 min on 16 vCPUs (Intel Xeon).", "Our DFT code, r²SCAN DFPT permittivity and Born charges with their ground state (8 atoms, 72 k-points, 128-point k-mesh for the field's response in a reduced basis, 200-point k-mesh for the sum of the electric susceptibility): 3.6 min on 4 vCPUs (Intel Xeon).", "Together these used 55 vCPU-minutes."]}}